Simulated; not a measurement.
{"series": "on hydroxylated α-Al₂O₃(0001), with 15.3 bridging OH per nm²: AlL₃ binds at O–H and loses L as HL", "what_changes": "the ligand L", "about": "These values are gathered from the members' own records, and the series may have further members that aren't given here. A pair of members is compared in the methods that have both. The methods disagree on it if two put it in opposite orders, each by more than any stated margin, and it's otherwise too close to tell if one is within that margin. Signs are counted likewise. A percentage is null where the mean size is within the margin. Agreement between methods doesn't show that they're right.", "quantities": [{"quantity": "the barrier from the lowest earlier minimum on the surface to the saddle, in eV", "methods_and_checks": ["Plane-wave PAW DFT on slabs in VASP 6.6.1, with no zero-point terms. A learned potential proposed the structures, r²SCAN+rVV10 converged them, and any other method is a single point on those. This sort of step missed our check against measurements. Against 4 measured apparent activation energies, of silanes with silica's OH and of water with Al–CH₃, with zero-point terms added, r²SCAN+rVV10 was off by 0.27 eV on average (31% of their mean size), and too low in 2. On the same structures the error was 0.26 eV (30%) in HSE06-D3(BJ), 0.28 eV (33%) in rev-vdW-DF2, 0.48 eV (56%) in RPBE. Of 5 differences over 0.3 eV between those cases, r²SCAN+rVV10 had the right sign in 3, and was off by 0.45 eV (55%) on average. One reference was measured in supercritical CO₂, and one is our slope through two measured rates. No barrier of a metal precursor, or on a nitride, was checked. As a rough test of energies, one molecule's ligand exchanges in r²SCAN+rVV10 released this share of a whole cycle's measured heat, which includes the film's condensation: 72% for Al₂O₃. These checks, and any counts of repeated searches, are from calculations in our DFT code, another code. On our DFT code's structures for 81 cases, VASP's barriers and energies differed from that code's by a mean 0.016 eV in r²SCAN+rVV10 (1.4% of their mean size), by 0.009 eV or less in HSE06-D3(BJ) and RPBE (under 1%), and by 0.031 eV in rev-vdW-DF2 (3%). In the 38 quickest of 64 cases that were repeated whole, r²SCAN+rVV10's values differed by a median 0.013 eV (1%). But three of those searches ended with another path or site, and had values up to fourfold, or 1.5 eV, apart. RPBE has no dispersion term, so can put a state that dispersion binds, as it does a large adsorbed molecule, far too high. The methods' agreement is therefore also counted without it."], "members": [{"member": "NMe₂ (monomer)", "note": "No path was found."}, {"member": "OMe (monomer)", "note": "Its own record lists a doubt. Its largest rise ends at a product far above its lowest.", "r²SCAN+rVV10": 0.34, "HSE06-D3(BJ)": 0.37, "rev-vdW-DF2": 0.25, "RPBE": 0.31}, {"member": "acac", "note": "Its own record lists a doubt. Its path starts with a bond already parted, so its barrier may be only a later part's.", "r²SCAN+rVV10": 0.95, "HSE06-D3(BJ)": 1.06, "rev-vdW-DF2": 0.96, "RPBE": 1.29}, {"member": "iBu", "r²SCAN+rVV10": 0.81, "HSE06-D3(BJ)": 0.85, "rev-vdW-DF2": 0.78, "RPBE": 0.96}, {"member": "iPr", "note": "Only a part of the step has a saddle."}], "agreement": {"margin": 0.03, "all methods but RPBE": {"on_each_member's_sign": {"agree": 3, "disagree": 0}, "on_each_pair's_order": {"agree": 3, "disagree": 0}}, "all methods": {"on_each_member's_sign": {"agree": 3, "disagree": 0}, "on_each_pair's_order": {"agree": 3, "disagree": 0}}, "HSE06-D3(BJ) against r²SCAN+rVV10": {"on_each_member's_sign": {"agree": 3, "disagree": 0}, "on_each_pair's_order": {"agree": 3, "disagree": 0}, "mean_difference": 0.06, "mean_absolute_difference_as_percent_of_the_mean_size": 8.6, "mean_absolute_difference_in_changes_between_members_as_percent_of_their_mean_size": 13.1}, "rev-vdW-DF2 against r²SCAN+rVV10": {"on_each_member's_sign": {"agree": 3, "disagree": 0}, "on_each_pair's_order": {"agree": 3, "disagree": 0}, "mean_difference": -0.0367, "mean_absolute_difference_as_percent_of_the_mean_size": 6.2, "mean_absolute_difference_in_changes_between_members_as_percent_of_their_mean_size": 16.4}, "RPBE against r²SCAN+rVV10": {"on_each_member's_sign": {"agree": 3, "disagree": 0}, "on_each_pair's_order": {"agree": 3, "disagree": 0}, "mean_difference": 0.153, "mean_absolute_difference_as_percent_of_the_mean_size": 24.8, "mean_absolute_difference_in_changes_between_members_as_percent_of_their_mean_size": 60.7}}}, {"quantity": "the largest rise on the whole way from the reactants to the products, any desorption included, in eV", "methods_and_checks": ["Plane-wave PAW DFT on slabs in VASP 6.6.1, with no zero-point terms. A learned potential proposed the structures, r²SCAN+rVV10 converged them, and any other method is a single point on those. This sort of step missed our check against measurements. Against 4 measured apparent activation energies, of silanes with silica's OH and of water with Al–CH₃, with zero-point terms added, r²SCAN+rVV10 was off by 0.27 eV on average (31% of their mean size), and too low in 2. On the same structures the error was 0.26 eV (30%) in HSE06-D3(BJ), 0.28 eV (33%) in rev-vdW-DF2, 0.48 eV (56%) in RPBE. Of 5 differences over 0.3 eV between those cases, r²SCAN+rVV10 had the right sign in 3, and was off by 0.45 eV (55%) on average. One reference was measured in supercritical CO₂, and one is our slope through two measured rates. No barrier of a metal precursor, or on a nitride, was checked. As a rough test of energies, one molecule's ligand exchanges in r²SCAN+rVV10 released this share of a whole cycle's measured heat, which includes the film's condensation: 72% for Al₂O₃. These checks, and any counts of repeated searches, are from calculations in our DFT code, another code. On our DFT code's structures for 81 cases, VASP's barriers and energies differed from that code's by a mean 0.016 eV in r²SCAN+rVV10 (1.4% of their mean size), by 0.009 eV or less in HSE06-D3(BJ) and RPBE (under 1%), and by 0.031 eV in rev-vdW-DF2 (3%). In the 38 quickest of 64 cases that were repeated whole, r²SCAN+rVV10's values differed by a median 0.013 eV (1%). But three of those searches ended with another path or site, and had values up to fourfold, or 1.5 eV, apart. RPBE has no dispersion term, so can put a state that dispersion binds, as it does a large adsorbed molecule, far too high. The methods' agreement is therefore also counted without it."], "members": [{"member": "NMe₂ (monomer)", "note": "No path was found."}, {"member": "OMe (monomer)", "note": "Its own record lists a doubt. Its largest rise ends at a product far above its lowest.", "r²SCAN+rVV10": 1.24, "HSE06-D3(BJ)": 1.17, "rev-vdW-DF2": 1.12, "RPBE": 0.63}, {"member": "acac", "note": "Its own record lists a doubt. Its path starts with a bond already parted, so its barrier may be only a later part's.", "r²SCAN+rVV10": 1.51, "HSE06-D3(BJ)": 1.4, "rev-vdW-DF2": 1.39, "RPBE": 2.87}, {"member": "iBu", "r²SCAN+rVV10": 0.81, "HSE06-D3(BJ)": 0.85, "rev-vdW-DF2": 0.78, "RPBE": 1.55}, {"member": "iPr", "note": "Its own record lists a doubt. One of its bonds parts where no saddle was located, so its value may be too low.", "r²SCAN+rVV10": 0.75, "HSE06-D3(BJ)": 0.81, "rev-vdW-DF2": 0.67, "RPBE": 1.3}], "agreement": {"margin": 0.03, "all methods but RPBE": {"on_each_member's_sign": {"agree": 4, "disagree": 0}, "on_each_pair's_order": {"agree": 6, "disagree": 0}}, "all methods": {"on_each_member's_sign": {"agree": 4, "disagree": 0}, "on_each_pair's_order": {"agree": 4, "disagree": 2}}, "HSE06-D3(BJ) against r²SCAN+rVV10": {"on_each_member's_sign": {"agree": 4, "disagree": 0}, "on_each_pair's_order": {"agree": 6, "disagree": 0}, "mean_difference": -0.02, "mean_absolute_difference_as_percent_of_the_mean_size": 6.5, "mean_absolute_difference_in_changes_between_members_as_percent_of_their_mean_size": 22.9}, "rev-vdW-DF2 against r²SCAN+rVV10": {"on_each_member's_sign": {"agree": 4, "disagree": 0}, "on_each_pair's_order": {"agree": 6, "disagree": 0}, "mean_difference": -0.0875, "mean_absolute_difference_as_percent_of_the_mean_size": 8.1, "mean_absolute_difference_in_changes_between_members_as_percent_of_their_mean_size": 11.4}, "RPBE against r²SCAN+rVV10": {"on_each_member's_sign": {"agree": 4, "disagree": 0}, "on_each_pair's_order": {"agree": 4, "disagree": 2}, "mean_difference": 0.51, "mean_absolute_difference_as_percent_of_the_mean_size": 75.6, "mean_absolute_difference_in_changes_between_members_as_percent_of_their_mean_size": 225.1}}}, {"quantity": "the saddle's energy from the gas, in eV", "methods_and_checks": ["Plane-wave PAW DFT on slabs in VASP 6.6.1, with no zero-point terms. A learned potential proposed the structures, r²SCAN+rVV10 converged them, and any other method is a single point on those. This sort of step missed our check against measurements. Against 4 measured apparent activation energies, of silanes with silica's OH and of water with Al–CH₃, with zero-point terms added, r²SCAN+rVV10 was off by 0.27 eV on average (31% of their mean size), and too low in 2. On the same structures the error was 0.26 eV (30%) in HSE06-D3(BJ), 0.28 eV (33%) in rev-vdW-DF2, 0.48 eV (56%) in RPBE. Of 5 differences over 0.3 eV between those cases, r²SCAN+rVV10 had the right sign in 3, and was off by 0.45 eV (55%) on average. One reference was measured in supercritical CO₂, and one is our slope through two measured rates. No barrier of a metal precursor, or on a nitride, was checked. As a rough test of energies, one molecule's ligand exchanges in r²SCAN+rVV10 released this share of a whole cycle's measured heat, which includes the film's condensation: 72% for Al₂O₃. These checks, and any counts of repeated searches, are from calculations in our DFT code, another code. On our DFT code's structures for 81 cases, VASP's barriers and energies differed from that code's by a mean 0.016 eV in r²SCAN+rVV10 (1.4% of their mean size), by 0.009 eV or less in HSE06-D3(BJ) and RPBE (under 1%), and by 0.031 eV in rev-vdW-DF2 (3%). In the 38 quickest of 64 cases that were repeated whole, r²SCAN+rVV10's values differed by a median 0.013 eV (1%). But three of those searches ended with another path or site, and had values up to fourfold, or 1.5 eV, apart. RPBE has no dispersion term, so can put a state that dispersion binds, as it does a large adsorbed molecule, far too high. The methods' agreement is therefore also counted without it."], "members": [{"member": "NMe₂ (monomer)", "note": "No path was found."}, {"member": "OMe (monomer)", "note": "Its own record lists a doubt. Its largest rise ends at a product far above its lowest.", "r²SCAN+rVV10": -2.39, "HSE06-D3(BJ)": -2.38, "rev-vdW-DF2": -2.24, "RPBE": -0.77}, {"member": "acac", "note": "Its own record lists a doubt. Its path starts with a bond already parted, so its barrier may be only a later part's.", "r²SCAN+rVV10": -0.53, "HSE06-D3(BJ)": -0.55, "rev-vdW-DF2": -0.37, "RPBE": 2.87}, {"member": "iBu", "r²SCAN+rVV10": -1.03, "HSE06-D3(BJ)": -1.1, "rev-vdW-DF2": -0.81, "RPBE": 1.55}, {"member": "iPr", "note": "Only a part of the step has a saddle."}], "agreement": {"margin": 0.03, "all methods but RPBE": {"on_each_member's_sign": {"agree": 3, "disagree": 0}, "on_each_pair's_order": {"agree": 3, "disagree": 0}}, "all methods": {"on_each_member's_sign": {"agree": 1, "disagree": 2}, "on_each_pair's_order": {"agree": 3, "disagree": 0}}, "HSE06-D3(BJ) against r²SCAN+rVV10": {"on_each_member's_sign": {"agree": 3, "disagree": 0}, "on_each_pair's_order": {"agree": 3, "disagree": 0}, "mean_difference": -0.0267, "mean_absolute_difference_as_percent_of_the_mean_size": 2.5, "mean_absolute_difference_in_changes_between_members_as_percent_of_their_mean_size": 4.3}, "rev-vdW-DF2 against r²SCAN+rVV10": {"on_each_member's_sign": {"agree": 3, "disagree": 0}, "on_each_pair's_order": {"agree": 3, "disagree": 0}, "mean_difference": 0.177, "mean_absolute_difference_as_percent_of_the_mean_size": 13.4, "mean_absolute_difference_in_changes_between_members_as_percent_of_their_mean_size": 3.8}, "RPBE against r²SCAN+rVV10": {"on_each_member's_sign": {"agree": 1, "disagree": 2}, "on_each_pair's_order": {"agree": 3, "disagree": 0}, "mean_difference": 2.53, "mean_absolute_difference_as_percent_of_the_mean_size": 192.4, "mean_absolute_difference_in_changes_between_members_as_percent_of_their_mean_size": 95.7}}}, {"quantity": "the adsorption energy, in eV", "methods_and_checks": ["Plane-wave PAW DFT on slabs in VASP 6.6.1, with no zero-point terms. A learned potential proposed the structures, r²SCAN+rVV10 converged them, and any other method is a single point on those. This sort of step missed our check against measurements. Against 4 measured apparent activation energies, of silanes with silica's OH and of water with Al–CH₃, with zero-point terms added, r²SCAN+rVV10 was off by 0.27 eV on average (31% of their mean size), and too low in 2. On the same structures the error was 0.26 eV (30%) in HSE06-D3(BJ), 0.28 eV (33%) in rev-vdW-DF2, 0.48 eV (56%) in RPBE. Of 5 differences over 0.3 eV between those cases, r²SCAN+rVV10 had the right sign in 3, and was off by 0.45 eV (55%) on average. One reference was measured in supercritical CO₂, and one is our slope through two measured rates. No barrier of a metal precursor, or on a nitride, was checked. As a rough test of energies, one molecule's ligand exchanges in r²SCAN+rVV10 released this share of a whole cycle's measured heat, which includes the film's condensation: 72% for Al₂O₃. These checks, and any counts of repeated searches, are from calculations in our DFT code, another code. On our DFT code's structures for 81 cases, VASP's barriers and energies differed from that code's by a mean 0.016 eV in r²SCAN+rVV10 (1.4% of their mean size), by 0.009 eV or less in HSE06-D3(BJ) and RPBE (under 1%), and by 0.031 eV in rev-vdW-DF2 (3%). In the 38 quickest of 64 cases that were repeated whole, r²SCAN+rVV10's values differed by a median 0.013 eV (1%). But three of those searches ended with another path or site, and had values up to fourfold, or 1.5 eV, apart. RPBE has no dispersion term, so can put a state that dispersion binds, as it does a large adsorbed molecule, far too high. The methods' agreement is therefore also counted without it."], "members": [{"member": "NMe₂ (monomer)", "r²SCAN+rVV10": -1.96, "HSE06-D3(BJ)": -2.03, "rev-vdW-DF2": -1.77, "RPBE": 0.31}, {"member": "OMe (monomer)", "note": "Its own record lists a doubt. Its largest rise ends at a product far above its lowest.", "r²SCAN+rVV10": -2.72, "HSE06-D3(BJ)": -2.75, "rev-vdW-DF2": -2.49, "RPBE": -1.08}, {"member": "acac", "note": "Its own record lists a doubt. In its adsorbed state a bond of the surface's own has already changed. Its path starts with a bond already parted, so its barrier may be only a later part's.", "r²SCAN+rVV10": -1.48, "HSE06-D3(BJ)": -1.61, "rev-vdW-DF2": -1.33, "RPBE": 1.58}, {"member": "iBu", "r²SCAN+rVV10": -1.85, "HSE06-D3(BJ)": -1.95, "rev-vdW-DF2": -1.59, "RPBE": 0.58}, {"member": "iPr", "note": "Its own record lists a doubt.", "r²SCAN+rVV10": -1.69, "HSE06-D3(BJ)": -1.72, "rev-vdW-DF2": -1.42, "RPBE": 0.57}], "agreement": {"margin": 0.03, "all methods but RPBE": {"on_each_member's_sign": {"agree": 5, "disagree": 0}, "on_each_pair's_order": {"agree": 10, "disagree": 0}}, "all methods": {"on_each_member's_sign": {"agree": 1, "disagree": 4}, "on_each_pair's_order": {"agree": 9, "disagree": 0, "too_close_to_tell": 1}}, "HSE06-D3(BJ) against r²SCAN+rVV10": {"on_each_member's_sign": {"agree": 5, "disagree": 0}, "on_each_pair's_order": {"agree": 10, "disagree": 0}, "mean_difference": -0.072, "mean_absolute_difference_as_percent_of_the_mean_size": 3.7, "mean_absolute_difference_in_changes_between_members_as_percent_of_their_mean_size": 9.8}, "rev-vdW-DF2 against r²SCAN+rVV10": {"on_each_member's_sign": {"agree": 5, "disagree": 0}, "on_each_pair's_order": {"agree": 10, "disagree": 0}, "mean_difference": 0.22, "mean_absolute_difference_as_percent_of_the_mean_size": 11.3, "mean_absolute_difference_in_changes_between_members_as_percent_of_their_mean_size": 11.3}, "RPBE against r²SCAN+rVV10": {"on_each_member's_sign": {"agree": 1, "disagree": 4}, "on_each_pair's_order": {"agree": 9, "disagree": 0, "too_close_to_tell": 1}, "mean_difference": 2.33, "mean_absolute_difference_as_percent_of_the_mean_size": 120.2, "mean_absolute_difference_in_changes_between_members_as_percent_of_their_mean_size": 109.5}}}, {"quantity": "the reaction energy, in eV", "methods_and_checks": ["Plane-wave PAW DFT on slabs in VASP 6.6.1, with no zero-point terms. A learned potential proposed the structures, r²SCAN+rVV10 converged them, and any other method is a single point on those. This sort of step missed our check against measurements. Against 4 measured apparent activation energies, of silanes with silica's OH and of water with Al–CH₃, with zero-point terms added, r²SCAN+rVV10 was off by 0.27 eV on average (31% of their mean size), and too low in 2. On the same structures the error was 0.26 eV (30%) in HSE06-D3(BJ), 0.28 eV (33%) in rev-vdW-DF2, 0.48 eV (56%) in RPBE. Of 5 differences over 0.3 eV between those cases, r²SCAN+rVV10 had the right sign in 3, and was off by 0.45 eV (55%) on average. One reference was measured in supercritical CO₂, and one is our slope through two measured rates. No barrier of a metal precursor, or on a nitride, was checked. As a rough test of energies, one molecule's ligand exchanges in r²SCAN+rVV10 released this share of a whole cycle's measured heat, which includes the film's condensation: 72% for Al₂O₃. These checks, and any counts of repeated searches, are from calculations in our DFT code, another code. On our DFT code's structures for 81 cases, VASP's barriers and energies differed from that code's by a mean 0.016 eV in r²SCAN+rVV10 (1.4% of their mean size), by 0.009 eV or less in HSE06-D3(BJ) and RPBE (under 1%), and by 0.031 eV in rev-vdW-DF2 (3%). In the 38 quickest of 64 cases that were repeated whole, r²SCAN+rVV10's values differed by a median 0.013 eV (1%). But three of those searches ended with another path or site, and had values up to fourfold, or 1.5 eV, apart. RPBE has no dispersion term, so can put a state that dispersion binds, as it does a large adsorbed molecule, far too high. The methods' agreement is therefore also counted without it."], "members": [{"member": "NMe₂ (monomer)", "r²SCAN+rVV10": -2.09, "HSE06-D3(BJ)": -2.26, "rev-vdW-DF2": -1.99, "RPBE": -0.99}, {"member": "OMe (monomer)", "note": "Its own record lists a doubt. Its largest rise ends at a product far above its lowest.", "r²SCAN+rVV10": -2.02, "HSE06-D3(BJ)": -2.09, "rev-vdW-DF2": -1.85, "RPBE": -0.9}, {"member": "acac", "note": "Its own record lists a doubt. Its path starts with a bond already parted, so its barrier may be only a later part's.", "r²SCAN+rVV10": -0.18, "HSE06-D3(BJ)": -0.48, "rev-vdW-DF2": -0.19, "RPBE": 1.11}, {"member": "iBu", "r²SCAN+rVV10": -3.03, "HSE06-D3(BJ)": -3.11, "rev-vdW-DF2": -2.81, "RPBE": -1.6}, {"member": "iPr", "note": "Its own record lists a doubt.", "r²SCAN+rVV10": -3.02, "HSE06-D3(BJ)": -3.06, "rev-vdW-DF2": -2.78, "RPBE": -1.61}], "agreement": {"margin": 0.03, "all methods but RPBE": {"on_each_member's_sign": {"agree": 5, "disagree": 0}, "on_each_pair's_order": {"agree": 9, "disagree": 0, "too_close_to_tell": 1}}, "all methods": {"on_each_member's_sign": {"agree": 4, "disagree": 1}, "on_each_pair's_order": {"agree": 9, "disagree": 0, "too_close_to_tell": 1}}, "HSE06-D3(BJ) against r²SCAN+rVV10": {"on_each_member's_sign": {"agree": 5, "disagree": 0}, "on_each_pair's_order": {"agree": 9, "disagree": 0, "too_close_to_tell": 1}, "mean_difference": -0.132, "mean_absolute_difference_as_percent_of_the_mean_size": 6.4, "mean_absolute_difference_in_changes_between_members_as_percent_of_their_mean_size": 9.3}, "rev-vdW-DF2 against r²SCAN+rVV10": {"on_each_member's_sign": {"agree": 5, "disagree": 0}, "on_each_pair's_order": {"agree": 9, "disagree": 0, "too_close_to_tell": 1}, "mean_difference": 0.144, "mean_absolute_difference_as_percent_of_the_mean_size": 7.2, "mean_absolute_difference_in_changes_between_members_as_percent_of_their_mean_size": 9.3}, "RPBE against r²SCAN+rVV10": {"on_each_member's_sign": {"agree": 4, "disagree": 1}, "on_each_pair's_order": {"agree": 9, "disagree": 0, "too_close_to_tell": 1}, "mean_difference": 1.27, "mean_absolute_difference_as_percent_of_the_mean_size": 61.4, "mean_absolute_difference_in_changes_between_members_as_percent_of_their_mean_size": 14.2}}}]}